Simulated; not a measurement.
{"material": "amorphous As₁₆Ge₁₁Te₇₃", "nominal_atomic_percent": {"As": 16.0, "Ge": 11.0, "Te": 73.0}, "how_its_cells_were_made": "A learned potential (a NEP) cooled 6 melts of about 100 atoms (starting temperature 1200 K) at 0.7 K/ps, under 0.3 GPa, and another, PET-MAD, annealed them. VASP, in r²SCAN+rVV10 without spin, then relaxed each glass's atoms and volume at 0 K. The melts were cooled under a load, which was chosen to bring six trial glasses near their measured densities. So fast a quench leaves more disorder than a real glass has, and the composition may really crystallise or unmix.", "cell": "Number 1 of 6. One cell's values scatter about the glass's.", "atoms_in_the_cell": {"As": 16, "Ge": 11, "Te": 73}, "structure": {"method": "A learned potential's quench, last relaxed in r²SCAN+rVV10 by our DFT code.", "cubic_cell_side_angstrom": 15.084, "positions_angstrom": {"As": [[14.82, 2.08, 4.93], [8.15, 3.94, 14.53], [13.6, 7.16, 4.87], [7.41, 12.73, 3.13], [11.02, 14.53, 12.87], [2.69, 11.67, 3.32], [11.36, 8.22, 4.49], [11.28, 4.56, 12.08], [9.92, 12.38, 8.63], [12.91, 3.47, 5.7], [9.68, 2.87, 12.91], [6.63, 2.82, 4.13], [12.85, 4.64, 14.03], [15.06, 8.65, 3.51], [14.6, 11.88, 1.19], [1.79, 3.6, 7.41]], "Ge": [[2.02, 7.91, 0.92], [5.45, 6.19, 2.12], [13.43, 6.01, 2.69], [7.09, 10.19, 10.37], [1.11, 8.84, 10.79], [4.77, 9.74, 13.56], [9.59, 5.83, 2.21], [6.63, 11.45, 5.06], [14.39, 11.69, 12.1], [13.3, 0.43, 13.14], [10.41, 13.78, 2.32]], "Te": [[5.72, 13.13, 11.54], [4.21, 12.35, 5.36], [1.94, 10.78, 9.07], [12.9, 14.45, 2.67], [6.54, 1.92, 13.73], [7.0, 12.0, 7.62], [3.46, 7.45, 13.78], [3.95, 8.32, 2.71], [13.38, 2.24, 14.97], [4.83, 1.25, 5.39], [1.82, 14.22, 10.93], [12.36, 6.07, 8.41], [6.93, 8.86, 4.94], [1.9, 2.35, 13.69], [0.59, 5.68, 1.34], [1.06, 10.13, 14.95], [7.31, 6.12, 12.12], [0.8, 6.77, 9.12], [13.39, 1.7, 10.87], [5.36, 11.07, 0.74], [14.24, 12.8, 9.6], [1.33, 4.21, 4.89], [9.81, 10.24, 10.11], [11.35, 11.42, 6.59], [8.3, 2.93, 6.21], [4.52, 3.19, 7.31], [11.78, 14.11, 9.67], [10.02, 5.97, 4.76], [11.6, 7.21, 1.21], [5.67, 0.46, 1.01], [5.33, 8.75, 7.17], [5.49, 5.18, 4.54], [10.11, 6.89, 12.61], [1.15, 13.45, 4.61], [10.01, 4.68, 9.19], [0.84, 2.99, 11.19], [13.46, 10.67, 3.39], [10.68, 8.77, 7.03], [12.94, 3.5, 2.85], [9.52, 11.32, 2.42], [7.66, 7.35, 1.28], [0.11, 13.85, 13.76], [13.83, 3.65, 8.28], [13.17, 7.91, 13.11], [8.83, 14.7, 4.21], [7.14, 14.86, 7.8], [7.29, 9.25, 12.92], [1.77, 9.3, 5.32], [3.37, 11.48, 12.17], [11.69, 11.98, 12.79], [3.97, 2.53, 2.02], [3.73, 0.42, 12.66], [9.46, 3.29, 1.62], [13.48, 9.18, 10.7], [12.26, 11.07, 0.32], [7.85, 5.43, 7.61], [11.18, 1.44, 5.9], [13.0, 14.43, 5.44], [3.98, 14.15, 9.04], [9.74, 14.96, 0.09], [3.27, 13.46, 1.34], [6.91, 12.88, 14.34], [4.27, 4.69, 0.26], [7.75, 3.4, 11.17], [6.75, 7.62, 9.43], [4.33, 1.86, 9.99], [3.87, 4.64, 11.23], [8.2, 14.77, 10.33], [0.84, 1.16, 7.24], [3.52, 6.31, 9.08], [14.71, 5.52, 12.34], [0.09, 10.78, 6.97], [1.48, 0.24, 2.56]]}}, "density": {"method": "The volume that VASP's r²SCAN+rVV10 gave after the learned potential's quench.", "known_error": "It was about 4% under the measured density in 32 chalcogenide glasses and films.", "g_per_cm3": 5.47}, "thermal_conductivity": {"method": "Calculated by the harmonic theory of Allen and Feldman, in r²SCAN+rVV10 without spin, by our plane-wave PAW DFT code. That relaxed the cell's atoms again at its volume, to 0.003 eV/Å, and found its force constants by perturbation theory, at 300 eV and Γ. They were interpolated to 4×4×4 wavevectors. The long-ranged forces of the Born charges are left out in this cell, where the filled and empty levels at that k-point, which may be a defect's, lie within 0.5 eV, and the levels there are smeared by 0.05 eV. A mode's diffusivity sums its couplings to the others by the heat flux, and we gave that sum's delta function a Gaussian's standard deviation of 0.27 meV, which is four spacings of the lower half of the modes. The modes have Bose–Einstein statistics, and the structure is frozen at every temperature. Anharmonicity, the long free paths of sound waves, any electrons' heat and a film's interfaces are left out.", "known_error": "It usually reads low, and it failed its check on changes. For about 35 chalcogenide glasses and films at room temperature, it gave a median of about 0.75 of the measured value, and 0.6 to 1.15 for eight in ten. Most bulk selenides read about 0.7, as did Ge₂Sb₂Te₅, the best-measured film, while one laboratory's films and two Te-rich glasses mostly read high. It followed the changes among bulk Ge–Ga–Se glasses, but among like tellurides it did worse than assuming none. Other temperatures are unchecked, and many such glasses soften or crystallise below 600 K.", "at_300_k_w_per_m_k": 0.136, "along_x_y_and_z_at_300_k_w_per_m_k": [0.138, 0.138, 0.133], "by_temperature_w_per_m_k": {"100 K": 0.129, "150 K": 0.133, "200 K": 0.135, "250 K": 0.136, "300 K": 0.136, "400 K": 0.137, "500 K": 0.137, "600 K": 0.137}}, "run_times": ["r²SCAN+rVV10 relaxation, perturbation theory and Allen–Feldman sums in our DFT code (100 atoms): 3,479 s on 16 vCPUs (AMD EPYC)."]}